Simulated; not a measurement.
{"formula": "Mg2InBi2", "space_group": "P4/mbm", "property": "orbital make-up of the electronic states", "method": {"name": "r²SCAN+rVV10, with Löwdin's projections of the states", "program": "our DFT code", "known_error": "In our tests on 61 crystals, our DFT code and VASP agreed within 0.05 eV on a centre and 1 point on a share nine times in ten, but another choice of orbitals often changes a share by 10 to 60% of itself, and typically moves a centre by 0.1 eV, or by 0.3 for an early metal's d and 0.7 for a metal's p."}, "notes": ["Our DFT code projects the states on free atoms' orbitals, made orthogonal by Löwdin's method, and our own script averages over energy, so counts and shares are approximate.", "A shell's centre is the mean energy of the middle 80% of its filled states, over all its element's atoms, and its marks are the means around their 10% and 90% points. Its count includes its share of the bonds, so a formally empty shell has one too.", "Energies are from the Fermi level, and states are counted down to −17 eV. A shell may have gaps between its marks, so its centre is a mean and needn't be a level. Weight in a distant band can pull a mark far out, and the centre too.", "Densities of states are of both spins, and are converged to about 5%, except beside narrow peaks and in dips. Those at the Fermi level are averaged over about 0.1 eV, so beside a steep edge they take in its tail.", "The rest of the states lies in shells that aren't named, such as most elements' outer s, or in no orbital, as between the atoms. Most metals' empty p shells aren't projected on, so their neighbours' counts and shares take in part of that weight.", "These states are calculated without spin–orbit coupling, which would split Bi 6p and In 5p."], "structure": {"cell": {"a": 8.776, "c": 3.498}, "sites": [["Mg", "4g", 0.1314, 0.6314, 0], ["In", "2a", 0, 0, 0], ["Bi", "4h", 0.3346, 0.8346, 0.5]], "relaxed_in": "r²SCAN+rVV10", "starting_structure": "a calculated one from the Alexandria database"}, "values": {"filled_shells": {"In 5s": {"electrons_per_atom": 1.8, "centre_eV": -4.45, "lower_mark_eV": -6.5, "upper_mark_eV": -1.2}, "In 5p": {"electrons_per_atom": 1.6, "centre_eV": null, "lower_mark_eV": null, "upper_mark_eV": -0.6}, "Bi 6s": {"electrons_per_atom": 1.9, "centre_eV": -11.04, "lower_mark_eV": -12.1, "upper_mark_eV": -6.5}, "Bi 6p": {"electrons_per_atom": 4.0, "centre_eV": -2.78, "lower_mark_eV": -5.5, "upper_mark_eV": -0.7}}, "states_at_the_fermi_level_per_eV_per_atom": 0.34, "mean_states_per_eV_per_atom_in_ranges_from_the_fermi_level": {"−1.5 to 0 eV": 0.43, "−0.3 to 0 eV": 0.32, "0 to 0.3 eV": 0.35, "0 to 1.5 eV": 0.43}, "shares_at_the_fermi_level_percent": {"Bi 6p": 51, "In 5p": 18, "Bi 6s": 4, "In 5s": 2, "the rest": 24}, "states_at_the_fermi_level_per_eV_per_atom_of_its_element": {"In 5s": 0.041, "In 5p": 0.31, "Bi 6s": 0.037, "Bi 6p": 0.43}}, "ground_state": {"method": "r²SCAN+rVV10", "program": "our DFT code", "energy_above_hull_meV_per_atom": 148, "magnetic_order": "none"}, "notes_on_the_results": {"notes": ["Part of In 5p lies far down, among the s bands, which pull its lower mark down to −9.9 eV, and can pull its centre too, which comes out at −3.37 eV, so neither is given as a value.", "Within 1.5 eV of the Fermi level the density of states, per eV and atom and averaged over about 0.1 eV, is highest (0.55) at +1.20 eV. Within 1.5 eV of the Fermi level it is lowest (0.29) at −0.15 eV."]}, "run_times": {"this_property": ["Our DFT code, r²SCAN+rVV10 single point with density of states (10 atoms, 160 k-points, 1,216-point k-mesh for the density of states): 43 s on 16 vCPUs (Intel Xeon)."]}}